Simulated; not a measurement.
{"property": "XPS core-level shifts at a defect", "host": "hexagonal La₂O₃", "formula": "La2O3", "space_group": "P-3m1", "defect": "Hf on a site of La next to N on a site of O", "symbol": "Hf_La–N_O(-2)", "charge": -2, "series": ["Core-level shifts of Hf in hexagonal La₂O₃", "Core-level shifts of N in hexagonal La₂O₃", "Core-level shifts of the host's atoms around a guest on a site of La next to N on a site of O in hexagonal La₂O₃"], "method": "Every value is calculated by DFT, and not measured, in the plane-wave PAW program VASP 6.6.1. The cell has 120 sites, on a lattice from r²SCAN in our DFT code, with one mean-value k-point, a cutoff of 410 eV and the PAW files Hf_sv_GW, La, N and O. The start is the lowest state of this charge in an earlier search of many sites, shapes and spins, in r²SCAN and HSE06. Its relaxation is in the meta-GGA r²SCAN, as a closed shell. That state's bonds, charges and core levels are used to choose at most three atoms, within 5.5 Å of the defect. On that structure, r²SCAN, the screened hybrid HSE06 and the GGA PBEsol give each one's binding energy as the difference of two total energies (ΔSCF), without and with a whole core hole. Its electron leaves the cell, the valence electrons relax, and the atoms and the other core electrons are held. The hole has no spin, and there is no spin–orbit coupling. Such an energy holds a constant of the PAW file, so only its shift is given, from a reference in the same supercell. Our own code aligns each cell with the perfect one by its far atoms' core levels, and takes out the potential of a charged defect's images, as Kumagai and Oba's point charges (Phys. Rev. B 89, 195205) in the crystal's calculated static permittivity. Bader charges are from critic2, with the smooth valence density summed in the whole density's basins, so they can differ from all-electron ones. The warm-ups start from neutral atoms' density, which in a charged cell draws a harmless warning from VASP's mixer (BRMIX).", "definitions": "A positive shift is to a higher binding energy. It's that between two peaks of one sample, with one Fermi level, in the limit of few defects. A defect that moves the Fermi level also moves all the peaks together, which isn't counted. A charged defect's own potential is counted, with no screening by free carriers or by a nearby defect of the other sign. The initial-state part is from the Kohn–Sham core level in the ground state, and the screening part is the rest, which is negative where the electrons screen the hole better than at the reference. The final state is the one that an SCF with a closed shell reached, and there are no satellites, widths or intensities. Few atoms lie beside a dilute defect, so a shift doesn't show that its peak could be seen. A small v is a vacancy.", "lab_check": "This method missed its lab check, whose mark was a mean miss of 25%. On 36 shifts of a host's atom with one or two known bonds changed, r²SCAN's mean miss was 0.63 eV, or 56% of the measured shifts' mean size (59% in HSE06 and 52% in PBEsol). Of the 34 that were measured at 0.3 eV or more, it gave 33 the right sign and 1 almost no shift, but it gave the smaller shift of Si–H in silicon the wrong sign. All are lines of O, C, Si, Ge or As, so no metal's line was checked, and none was measured at a lone defect in a bulk crystal. They are of the same bond at a surface, at an interface or in a film, where its strain, screening and charge differ. Our shift was too large in 13 of the 14 where our defect was charged (mostly O–H), and too small in 15 of the 22 where it was neutral. On 6 shifts between two forms of a guest, mostly in heavily doped or implanted samples, r²SCAN's mean miss was 2.55 eV (89%), with every sign right. Most of that miss is from two shifts in SiO₂ between forms of opposite charge, which it made about 2.5 times too large.", "known_error": "In our tests in r²SCAN, a cell about twice as large moved 35 shifts at 16 charged defects by a mean 0.02 eV (1.5% of their mean size) and at most 0.08, and 12 shifts at 6 neutral ones by a mean 0.04 eV (6%) and at most 0.15, at a deep defect in silicon. A cutoff of 600 eV with harder PAW files for the light elements moved 20 shifts by a mean 0.01 eV (0.7%). Like atoms' core levels in the perfect cells differ by up to 0.04 eV, and mostly by under 0.01, so a shift of under 0.1 eV means little. Searching 61 defects again, with three times the random moves, found a lower state at 7 of their 183 stable charges (4%).", "notes": ["In our tests on a few gas molecules, this PAW file for Hf, with its frozen core, made Hf 4f shifts from the HfO₂ molecule's line about 0.3 eV (19%) larger than all-electron ΔSCF's in PySCF."], "lines": [{"line": "Hf 4f", "atom": "Hf1", "which": "the defect's own Hf", "neighbours_in_r²SCAN": "1 N at 2.02 Å and 4 O at 2.07 to 2.23 Å", "Bader_charge_in_r²SCAN_e": 2.39, "against": "the line of Hf_La(+1) in the same crystal", "shift_eV": {"r²SCAN": -1.36, "HSE06": -1.43, "PBEsol": -1.22}, "agreement_between_methods": "The three methods agree on the sign. They span 0.21 eV, or 16% of their mean size.", "parts_in_r²SCAN_eV": {"initial_state": -0.86, "screening": -0.5}, "alignment_and_images_included_in_r²SCAN_eV": -0.29, "reference_sites_in_r²SCAN": [{"neighbours": "6 O at 2.11 to 2.17 Å", "Bader_charge_e": 2.59}]}, {"line": "N 1s", "atom": "N2", "which": "the defect's own N", "neighbours_in_r²SCAN": "1 Hf at 2.02 Å and 4 La at 2.44 to 3.28 Å", "Bader_charge_in_r²SCAN_e": -1.73, "against": "the line of N_O(-1) in the same crystal", "shift_eV": {"r²SCAN": 0.14, "HSE06": 0.15, "PBEsol": 0.15}, "agreement_between_methods": "The three methods agree on the sign. They span 0.01 eV, or 7% of their mean size.", "parts_in_r²SCAN_eV": {"initial_state": 0.16, "screening": -0.02}, "alignment_and_images_included_in_r²SCAN_eV": -0.15, "reference_sites_in_r²SCAN": [{"neighbours": "4 La at 2.33 to 2.39 Å and 3 O at 2.96 to 2.97 Å", "Bader_charge_e": -1.7}]}, {"line": "O 1s", "atom": "O6", "which": "the O whose bonds the defect changes most, or one of several such, which is on or near a site of its own, 2.2 Å from the nearest part of the defect", "neighbours_in_r²SCAN": "1 Hf at 2.23 Å, 4 La at 2.75 to 2.80 Å and 2 O at 2.81 Å", "Bader_charge_in_r²SCAN_e": -1.44, "against": "the line of O on the same kind of site in the perfect crystal", "shift_eV": {"r²SCAN": 0.02, "HSE06": 0.01, "PBEsol": -0.03}, "shift_from_the_mean_line_of_all_its_sites_eV": {"r²SCAN": -0.24, "HSE06": -0.25, "PBEsol": -0.29}, "agreement_between_methods": "The three methods agree that it's within 0.1 eV of zero. They span 0.05 eV.", "parts_in_r²SCAN_eV": {"initial_state": -0.02, "screening": 0.04}, "alignment_and_images_included_in_r²SCAN_eV": -0.24, "reference_sites_in_r²SCAN": [{"is_this_atom's": true, "share": 0.33, "neighbours": "6 La at 2.73 Å", "Bader_charge_e": -1.44, "shift_from_the_mean_eV": -0.26}, {"share": 0.67, "neighbours": "4 La at 2.37 to 2.45 Å", "Bader_charge_e": -1.36, "shift_from_the_mean_eV": 0.13}]}], "structure_in_r²SCAN": {"shape": "One Hf lies 0.43 Å from a 7-fold site of La, with 1 N at 2.02 Å and 4 O at 2.07 to 2.23 Å. One N lies 0.57 Å from a 4-fold site of O, with 1 Hf at 2.02 Å, 4 La at 2.44 to 3.28 Å and 3 O at 2.83 to 3.13 Å. Those two atoms are 2.02 Å apart. The site of O that holds N is of kind 2 of 2, which has 4 La at 2.37 to 2.45 Å in the perfect crystal.", "largest_force_eV_per_Å": 0.02, "triplet_above_the_closed_shell_at_this_structure_and_k_point_eV": 0.52, "nearest_and_most_shifted_atoms": {"columns": "atom, x, y and z (Å from the defect's middle), Bader charge (e), and initial-state shift (eV; Hf 4f, La 3d, N 1s and O 1s) from its own site in the perfect crystal, or for one of the defect's own atoms from its reference", "rows": ["Hf1 0.000 1.010 -0.006 +2.39 -0.86", "N2 0.001 -1.010 0.006 -1.73 +0.16", "O3 -1.878 1.801 -0.351 -1.37 +0.07", "O4 1.877 1.801 -0.351 -1.37 +0.07", "O5 0.000 0.908 -2.078 -1.36 +0.14", "O6 0.000 2.568 1.590 -1.44 -0.02", "La7 -1.859 -2.556 0.319 +1.82 -0.36", "La8 1.862 -2.555 0.321 +1.83 -0.36", "La9 0.001 -1.486 -2.608 +1.84 -0.20", "O10 2.280 -0.308 2.039 -1.41 -0.42", "O11 -2.280 -0.309 2.039 -1.41 -0.42", "La12 0.000 -1.472 3.256 +2.07 -0.09", "O13 2.066 -2.509 -2.123 -1.38 -0.21", "O14 -2.065 -2.509 -2.125 -1.38 -0.21", "O15 0.000 -3.775 1.877 -1.44 -0.14", "La16 -2.020 1.916 -2.825 +2.08 -0.24", "La17 3.995 -1.469 -2.752 +2.06 -0.38", "La18 -3.997 -1.470 -2.753 +2.06 -0.39", "La19 3.967 -1.476 3.374 +2.08 -0.42", "La20 -3.966 -1.475 3.373 +2.08 -0.42"]}, "references": {"Hf_La(+1)": "One O lies between the sites, with 4 La at 2.30 to 2.57 Å and 3 O at 2.85 to 2.87 Å. One Hf lies on a 7-fold site of La, with 6 O at 2.11 to 2.17 Å. A 4-fold site of O is empty, 1.06 Å from the O and 2.64 Å from the Hf. Those two atoms are 3.70 Å apart. The empty site of O is of kind 2 of 2, which has 4 La at 2.37 to 2.45 Å in the perfect crystal.", "N_O(-1)": "One N lies on a 4-fold site of O, with 4 La at 2.33 to 2.39 Å and 3 O at 2.96 to 2.97 Å. The site of O that holds N is of kind 2 of 2, which has 4 La at 2.37 to 2.45 Å in the perfect crystal."}, "primitive_cell_Å": ["3.9352 0.0000 0.0000", "-1.9676 3.4080 0.0000", "0.0000 0.0000 6.1270"], "supercell_matrix": [[2, 4, 0], [2, -2, 0], [-1, -2, -2]], "nearest_image_Å": 13.6}, "run_times": ["r²SCAN relaxation in VASP, with core levels and a triplet's single point, 3 runs (120 atoms): 3,326 to 3,972 s each on 16 vCPUs (AMD EPYC).", "r²SCAN relaxation of the perfect cell in VASP, with core levels (120 atoms): 1,021 s on 16 vCPUs (AMD EPYC).", "r²SCAN single point in VASP, and its Bader charges in critic2, 4 runs (120 atoms): 481 to 653 s each on 16 vCPUs (AMD EPYC).", "r²SCAN single points without a core hole and with each, in VASP, from a semilocal warm-up, 4 runs (120 atoms): 1,799 to 3,417 s each on 16 vCPUs (AMD EPYC, Intel Xeon).", "HSE06 single point without a core hole, in VASP, from a semilocal warm-up, 4 runs (120 atoms): 1,325 to 1,882 s each on 16 vCPUs (AMD EPYC, Intel Xeon).", "HSE06 single point with a core hole, in VASP, from a semilocal warm-up, 7 runs (120 atoms): 1,027 to 2,114 s each on 16 vCPUs (AMD EPYC, Intel Xeon).", "PBEsol single points without a core hole and with each, in VASP, from a semilocal warm-up, 4 runs (120 atoms): 423 to 1,007 s each on 16 vCPUs (AMD EPYC, Intel Xeon).", "PBEsol single point without a core hole, in VASP, from a semilocal warm-up (120 atoms): 292 s on 16 vCPUs (AMD EPYC)."]}